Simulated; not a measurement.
{"formula": "CaF2", "space_group": "Fm-3m", "property": "sound speeds, the Debye temperature, and rough estimates of the thermal conductivity", "method": {"name": "Christoffel's equation for sound, starting from the crystal as relaxed in SCAN", "program": "VASP 6.6.1", "run_in": "SCAN", "by_quantity": ["Debye temperature, longitudinal speed of sound, transverse speed of sound: SCAN, from the elastic constants"], "in_general": "The elastic constants, from strained cells in the ground state's own method, give the speeds and the Debye temperature. Cahill's model gives the conductivity of a glass, and Slack's formula a rough one for the crystal, with no scattering calculated and the anharmonicity guessed from Poisson's ratio. In our test on 51 measured crystals, with r²SCAN's elastic constants, Slack's was typically off by a factor of 2.6, either way. The ground state's own program gives the stresses. Our own scripts fit the elastic constants to them, and apply the published formulas."}, "structure": {"cell": {"a": 5.415}, "sites": [["Ca", "4a", 0, 0, 0], ["F", "8c", 0.25, 0.25, 0.25]], "relaxed_in": "SCAN", "starting_structure": "a measured one from the Crystallography Open Database"}, "values": {"longitudinal_sound_speed_of_a_polycrystal_in_km/s": 6.84, "shear_sound_speed_of_a_polycrystal_in_km/s": 3.7, "Debye_mean_of_the_sound_speeds_in_km/s": 4.11, "highest_sound_speed_in_any_direction_in_km/s": 7.35, "lowest_sound_speed_in_any_direction_in_km/s": 3.31, "acoustic_impedance_of_a_polycrystal_in_MRayl": 22.3, "Debye_temperature_from_the_elastic_constants_in_K": 517, "least_lattice_thermal_conductivity_at_300_K_by_Cahill's_model_in_W/(m_K)": 1.17, "lattice_thermal_conductivity_at_300_K_by_Slack's_formula_in_W/(m_K)": 14.3}, "notes_on_the_results": {"notes": ["Sound, from the elastic constants by VASP's SCAN: in a polycrystal 6.84 km/s lengthwise and 3.70 in shear, from a bulk modulus of 93.1 GPa, a shear modulus of 44.8 GPa and a density of 3.27 g/cm³. Its acoustic impedance is 22.3 MRayl.", "The three waves' speeds in km/s are 7.35, 3.31 and 3.31 along a. Over all directions they range from 3.31 to 7.35.", "Debye temperature: 517 K, from a mean speed of 4.11 km/s, which is over the single crystal's directions and weights the slowest waves most.", "Cahill's model gives 1.17 W/(m K) at 300 K for the conductivity that its lattice would have as a glass, which is roughly the least that it could have.", "Slack's formula gives 14 W/(m K) at 300 K, for 3 atoms in the primitive cell and a Grüneisen parameter of 1.73, which is only guessed from Poisson's ratio, 0.29. No scattering of phonons was calculated."]}, "run_times": {"this_calculation": ["The learned potential PET-OMat, finite-difference Hessian to precondition DFT's relaxation, 2 runs (3 atoms): 10 s each on 4 vCPUs (Intel Xeon).", "VASP, SCAN relaxation in a fixed cell for the elastic constants, 2 runs (3 atoms, 432 k-points, 2 steps): 70 s each on 4 vCPUs (AMD EPYC).", "Together these used 11 vCPU-minutes."]}}